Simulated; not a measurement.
{"formula": "HfTiO4", "space_group": "P1", "property": "Pockels effect", "method": {"name": "r²SCAN perturbation theory for χ⁽²⁾, the Raman tensors, the Born charges and the vibrations at Γ, in a clamped cell at 0 K and at low optical frequency", "program": "The DFT code, with our own scripts for combining those by Veithen, Gonze and Ghosez's formula", "known_error": "In our tests on ten bulk crystals with gaps over 1.5 eV in r²SCAN, a main entry was typically 16% from the measured one and 0.6 to 1.3 times it, but three or four times off against films of AlN and GaN, and other entries were rougher."}, "notes": ["r is in Voigt's notation, with x along a, y along b and z normal to both. Symmetry gives the entries that aren't listed, and all change sign in the inverted crystal.", "Each largest value is over all polarisations of the light and directions of the field. The field's sense, which isn't given, is the one that makes r positive, and its parts' signs follow that.", "A field E changes the refractive index n by −n³rE/2.", "The electrons' and the ions' parts are given for the six largest entries only.", "The values leave out spin–orbit coupling.", "The remaining notes are on the crystal's structure and ground state.", "In a wide-gap oxide of Ti, V, Nb, Ta, Mo or W, the gap in r²SCAN is typically 0 to 15% below the measured edge of absorption, by our tests."], "structure": {"cell": {"a": 4.753, "b": 5.609, "c": 10.083, "alpha": 90.34, "beta": 91.18, "gamma": 90.11}, "sites": [["Hf", "1a", 0, 0, 0], ["Hf", "1a", 0.004, 0.0089, 0.4955], ["Hf", "1a", 0.0099, 0.3785, 0.7545], ["Hf", "1a", 0.5113, 0.5134, 0.4921], ["Ti", "1a", 0.0044, 0.3795, 0.2435], ["Ti", "1a", 0.5012, 0.8626, 0.7501], ["Ti", "1a", 0.5002, 0.8772, 0.2459], ["Ti", "1a", 0.5044, 0.515, 1.0023], ["O", "1a", 0.2124, 0.3056, 0.4047], ["O", "1a", 0.2282, 0.075, 0.1707], ["O", "1a", 0.2414, 0.2994, 0.9241], ["O", "1a", 0.2514, 0.0775, 0.6676], ["O", "1a", 0.2629, 0.5744, 0.1598], ["O", "1a", 0.2825, 0.5877, 0.659], ["O", "1a", 0.2755, 0.7895, 0.9046], ["O", "1a", 0.297, 0.8061, 0.4044], ["O", "1a", 0.7012, 0.8023, 0.0878], ["O", "1a", 0.7207, 0.5807, 0.8464], ["O", "1a", 0.7338, 0.7962, 0.5942], ["O", "1a", 0.7528, 0.5846, 0.327], ["O", "1a", 0.7567, 0.082, 0.3271], ["O", "1a", 0.77, 0.0725, 0.8292], ["O", "1a", 0.7727, 0.3116, 0.0832], ["O", "1a", 0.7896, 0.2965, 0.5833]], "relaxed_in": "r²SCAN", "starting_structure": "a calculated one from the Materials Project"}, "values": {"largest_r_pm_per_V": 4.2, "largest_n3r_pm_per_V": 47.1, "largest_n3r_over_the_permittivity_along_the_field_pm_per_V": 1.97, "of_the_largest_r": {"light_polarised": "at θ = 84° from z and φ = −75° from x", "field": "at θ = 85° from z and φ = −73° from x", "electrons_part_pm_per_V": 0.62, "ions_part_pm_per_V": 3.58, "clamped_permittivity_along_the_field": 24.9, "vibrations_that_give_most": [{"frequency_cm-1": 416, "part_pm_per_V": 1.36, "kinetic_energy": "90% on O"}, {"frequency_cm-1": 319, "part_pm_per_V": 1.13, "kinetic_energy": "69% on O and 28% on Ti"}]}, "of_the_largest_n3r_over_the_permittivity": {"light_polarised": "at θ = 86° from z and φ = −75° from x", "field": "at θ = 90° from z and φ = 97° from x", "refractive_index": 2.232, "r_pm_per_V": 4.13, "electrons_part_pm_per_V": 0.63, "ions_part_pm_per_V": 3.51, "clamped_permittivity_along_the_field": 23.3, "vibrations_that_give_most": [{"frequency_cm-1": 416, "part_pm_per_V": 1.43, "kinetic_energy": "90% on O"}, {"frequency_cm-1": 319, "part_pm_per_V": 1.07, "kinetic_energy": "69% on O and 28% on Ti"}]}, "r_pm_per_V": {"r22": 4.0, "r43": 1.68, "r32": 1.55, "r61": 1.54, "r12": 1.53, "r11": 1.3, "r53": 0.89, "r31": 0.81, "r13": -0.47, "r21": -0.45, "r63": 0.43, "r41": 0.43, "r62": -0.39, "r33": -0.36, "r51": -0.3, "r23": 0.18, "r52": -0.11, "r42": -0.08}, "electrons_parts_pm_per_V": {"r22": 0.63, "r43": 0.2, "r32": 0.18, "r61": 0.05, "r12": 0.05, "r11": 0.14}, "ions_parts_pm_per_V": {"r22": 3.37, "r43": 1.48, "r32": 1.37, "r61": 1.48, "r12": 1.48, "r11": 1.16}, "refractive_indices_for_light_polarised": {"at θ = 88° from z and φ = 91° from x": 2.224, "at θ = 16° from z and φ = −172° from x": 2.351, "at θ = 74° from z and φ = 0° from x": 2.369}}, "ground_state": {"method": "r²SCAN", "program": "dft", "energy_above_hull_meV_per_atom": 29, "magnetic_order": "none"}, "notes_on_the_results": {"notes": ["The electrons' response keeps r²SCAN's own gap, which is about 3.4 eV on its k-mesh, though a mesh can miss the band edges. The cell is clamped, as above its acoustic resonances, so the part that a piezoelectric strain adds is left out.", "The product n³r is largest for about the same light and field as r."]}, "run_times": {"this_property": ["r²SCAN DFPT Raman tensors and χ⁽²⁾ with their ground state (24 atoms, 24 k-points, 40-point k-mesh for the density and further k-points of its own for the field's response): 4.4 min on 16 vCPUs (AMD EPYC).", "r²SCAN DFPT Γ-point phonons, permittivity and Born charges with their ground state (24 atoms, 32 k-points, further k-points of its own for the field's response): 2.0 min on 16 vCPUs (AMD EPYC).", "Together these used 1.7 vCPU-hours."]}}